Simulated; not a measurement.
{"formula": "Zn4P6N12S", "space_group": "I-43m", "property": "point defect", "of": {"defect": "Mn on Zn's site"}, "method": {"name": "HSE06 supercell at one k-point, with the atoms held where r²SCAN left them after a search in PBEsol, and corrected for its size", "program": "VASP 6.6.1, with our DFT code for the band gap and the permittivities, and pydefect 0.10.1 for the correction", "known_error": "Twelve levels of V to Ni in five semiconductors, none an oxide or halide, lay 0.2 eV too near the valence band on average and up to 0.75."}, "notes": ["VASP then ran HSE06 on four of the defect's structures and on the perfect cell, with the atoms held. Those are the states that were stable in r²SCAN or might become so, with any other spin that lay lowest in PBEsol but that neither of the two could hold, and the hybrid hasn't tested any other charge. The valence-band top is the perfect cell's highest level, moved by r²SCAN's step from its k-point to the true top, and the gap of 5.8 eV is HSE06's by our DFT code.", "Where Mn has a partly filled d or f shell, its levels are less sure, since its structures and spins come from semilocal functionals, and a hybrid too can misplace such a shell.", "Only the nearest neighbours are listed, so longer bonds may be left out.", "The remaining notes are on the crystal's structure and ground state.", "The gap in r²SCAN is typically 20 to 30% too narrow, by our tests."], "caution": "Some of these results are doubtful; see the notes after them.", "structure": {"cell": {"a": 8.176}, "sites": [["Zn", "8c", 0.1658, 0.1658, 0.1658], ["P", "12d", 0.25, 0.5, 0], ["N", "24g", 0.1401, 0.1401, 0.41], ["S", "2a", 0, 0, 0]], "relaxed_in": "r²SCAN", "starting_structure": "a calculated one from the Materials Project"}, "values": {"host_band_gap_eV": 5.83, "stable_charges": [1, 0], "transition_levels": [{"charges": "+1/0", "above_valence_band_eV": 0.43, "below_conduction_band_eV": 5.4}]}, "ground_state": {"method": "r²SCAN", "program": "our DFT code", "energy_above_hull_meV_per_atom": 0, "magnetic_order": "none"}, "notes_on_the_results": {"notes": ["Charges from +3 to −1 were calculated, in a supercell of 92 atoms whose images lie 11.6 Å apart. There, at one mean-value k-point, away from Γ, VASP relaxed 29 defect structures with PBEsol, and then, with r²SCAN, the best at each charge that the defect held. A relaxation stops, often at its first step in the second functional, once it is predicted to gain under 4 meV more in the first or 8 meV in the second, and that gain is counted. One that runs out of steps may have up to 50 meV left. The size correction (after Kumagai and Oba) uses a static permittivity of 8.1.", "As the Fermi level rises through the gap, the defect's charge goes from +1 to 0. (+1/0) lies 0.43 eV above the valence-band top and 5.40 eV below the conduction-band bottom. No negative state was found to be stable in the gap (though the crossing (0/−1) lies only 0.01 eV inside the conduction band).", "Counting from the valence-band top, the study from r²SCAN's energies, in the same gap, has (+2/+1) at 0.28 eV; (+1/0) at 0.96 eV; (0/−1) at 5.63 eV.", "At a charge of +1, with four unpaired electrons and 92% of the atoms' spin on one Mn, it has 3 N at 1.96 to 2.05 Å and 1 S at 2.43 Å, where Zn had 3 N at 2.02 Å and 1 S at 2.35 Å. At a charge of 0, with five unpaired electrons and 97% of the atoms' spin on one Mn, it has 3 N at 2.09 Å and 1 S at 2.44 Å, where Zn had 3 N at 2.02 Å and 1 S at 2.35 Å.", "HSE06 often makes so wide a gap too narrow, by a few tenths of an eV or, in the widest, by over 2 eV, so levels may lie further from one edge or both than is given, and one just inside the true gap may be missed."]}, "run_times": {"this_property": ["Our DFT code, r²SCAN single point (23 atoms, 32 k-points): 10 s on 4 vCPUs (AMD EPYC).", "Our DFT code, HSE06 single point with band energies (23 atoms, 3×3×3 k-mesh, bands at 4 k-points): 62 s on 16 vCPUs (AMD EPYC).", "Our DFT code, r²SCAN single point with band energies (23 atoms, 4×4×4 k-mesh, bands at 4 k-points): 13 s on 4 vCPUs (AMD EPYC).", "Our DFT code, r²SCAN DFPT Γ-point phonons, permittivity and Born charges with their ground state (23 atoms, 32 k-points, further k-points of its own for the field's response): 43 s on 16 vCPUs (AMD EPYC).", "pydefect, finite-size charge corrections, 31 runs: 2 s each on 4 vCPUs, summing to 62 s.", "Its runs, timed or not, include those on the perfect crystal, and the semilocal search for the defect's structures."]}}